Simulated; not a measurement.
{"formula": "MnPd4", "space_group": "I4/m", "property": "electric field gradients and quadrupole couplings", "method": {"name": "r²SCAN", "program": "our DFT code", "known_error": "In our tests on 74 crystals, none a known magnet or with a U, 83 quadrupole couplings lay typically 10% from the measured ones, but small ones can be far off, and in four salts with nearly degenerate d orbitals Fe's Mössbauer splittings were mostly 1.6 to 3 times too large."}, "notes": ["The gradients are for atoms at rest. Vzz is the tensor's principal value of largest size. A coupling is the size of eQVzz/h, for the isotope's tabulated quadrupole moment Q (Stone, IAEA, INDC(NDS)-0833, 2021).", "The gradient at Pd is what is left of large parts that cancel. In our repeats of gradients over 0.3 × 10²¹ V/m² that passed our other checks, our DFT code's and VASP's sizes differed by over a quarter at 3 of 36 sites of Pd and 12 of 55 of Pt.", "The gradients are those of the magnetic state, whose order, uneven filling of the orbitals or slight distortion can give a site a gradient or an asymmetry that the structure's symmetry forbids. Where it makes a site's atoms differ, the largest is given. An NQR line leaves out the hyperfine field of that order, which would split it.", "The remaining notes are on the crystal's structure and ground state.", "A non-collinear magnetic order, of which none was calculated, may be lower.", "r²SCAN can give a metal moments that are too large, or that the real one lacks, and can choose the wrong order."], "caution": "Some of these results are doubtful; see the notes after them.", "values": {"sites": {"Mn": {"Vzz_1e21_V_per_m2": -0.15, "asymmetry": 0.0, "Vzz_axis": "along c", "isotope": "55Mn", "quadrupole_coupling_size_MHz": 1.21, "highest_NQR_line_MHz": 0.362}, "Pd": {"Vzz_1e21_V_per_m2": 1.86, "asymmetry": 0.12, "isotope": "105Pd", "quadrupole_coupling_size_MHz": 29.6, "highest_NQR_line_MHz": 8.87}}}, "structure": {"cell": {"a": 6.155, "c": 3.932}, "sites": [["Mn", "2a", 0, 0, 0], ["Pd", "8h", 0.2009, 0.3988, 0]], "relaxed_in": "r²SCAN", "starting_structure": "a calculated one, made by putting other elements into a structure from the Materials Project or the Crystallography Open Database and relaxing it with the learned potential PET-OMat"}, "ground_state": {"method": "r²SCAN", "program": "our DFT code", "energy_above_hull_meV_per_atom": 9, "magnetic_order": "antiferromagnetic"}, "notes_on_the_results": {"notes": ["By Löwdin's projections, Mn's d orbitals hold 5.39 electrons, and dxy + dx²−y² − (dxz + dyz)/2 − dz² is 0.00, with z along the axis of Vzz. These counts move charge from anions to cations, so they compare only between sites with like neighbours, and to about 0.03 electron. A positive imbalance makes Vzz more positive, but uneven p orbitals, which aren't counted, often outweigh it.", "At Pd, a coarser mesh of k-points may change the gradient by up to a quarter, or by 0.04 × 10²¹ V/m² where it is small."]}, "run_times": {"this_property": ["Our DFT code, r²SCAN single point with electric field gradients, 2 runs (10 atoms, spin-polarised): 55 s (1,280 k-points) and 99 s (2,600 k-points) on 16 vCPUs (AMD EPYC).", "Our DFT code, r²SCAN single point (10 atoms, 576 k-points, spin-polarised): 34 s on 16 vCPUs (AMD EPYC).", "Together these used 50 vCPU-minutes."]}}